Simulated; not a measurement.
{"formula": "Rb3CrH6", "space_group": "Fm-3m", "property": "effective masses", "method": {"name": "r²SCAN without spin–orbit coupling or phonons, as the bare bands' conductivity masses, averaged over each edge's carriers at 300 K", "program": "The DFT code and BoltzTraP2 26.3.1", "known_error": "We have no test on magnets or on bands as narrow as its holes', whose masses depend strongly on the functional, and whose real carriers often hop as small polarons."}, "notes": ["The distance to the next band is the least at one k-point, among the states within 0.1 eV of the edge.", "The masses are averaged over magnetic domains.", "The moments are held in their order, which a real crystal may have lost at 300 K. Another order, even of nearly the same energy, can halve or double a heavy mass.", "Values are capped at 50 mₑ. A heavier mass is only rough, and the interpolation's noise can make it far too light.", "The remaining notes are on the crystal's structure and ground state.", "r²SCAN can choose the wrong magnetic order, or give one to a crystal that really has none."], "caution": "The crystal's structure or ground state is in some doubt; see the notes after the results.", "values": {"electron_mass_mₑ": 0.86, "electron_density_of_states_mass_mₑ": 1.7, "effective_density_of_conduction_states_at_300_K_per_cm3": 5.6e+19, "distance_to_the_next_conduction_band_of_its_spin_eV": 0.31, "hole_mass_mₑ": "over 50", "hole_density_of_states_mass_mₑ": "over 50", "distance_to_the_next_valence_band_of_its_spin_eV": 0.0}, "structure": {"cell": {"a": 8.828}, "sites": [["Rb", "4a", 0, 0, 0], ["Rb", "8c", 0.25, 0.25, 0.25], ["Cr", "4b", 0.5, 0.5, 0.5], ["H", "24e", 0.3026, 0, 0]], "relaxed_in": "r²SCAN", "starting_structure": "a calculated one from the Alexandria database"}, "ground_state": {"method": "r²SCAN", "program": "dft", "energy_above_hull_meV_per_atom": 0, "magnetic_order": "antiferromagnetic"}, "notes_on_the_results": {"notes": ["Holes: 220 mₑ in all directions. Their density-of-states mass, with all bands and valleys, is 56 mₑ. At the edge's own wavevector, the next band of its spin lies 0.01 eV lower. Among the states within 0.1 eV of the edge, that vertical distance falls to zero.", "The magnetic cell is twice as large as the crystal's primitive cell. That folds the bands, so the next band can be the same one, brought from another wavevector.", "The remaining notes are on the crystal's structure and ground state.", "Without a U, the gap in r²SCAN of a compound with moments on an open d shell can be several times too narrow."]}, "run_times": {"this_property": ["r²SCAN single point with band energies, 6 runs (20 atoms, 108 k-points, spin-polarised): from 6 s (bands at 1 k-point) to 53 s (bands at 320 k-points) on 16 vCPUs, summing to 2.0 min.", "BoltzTraP2, band interpolation and Boltzmann transport (20 atoms, 10 bands, 241 irreducible k-points): 5 s on 4 vCPUs (AMD EPYC).", "Together these used 32 vCPU-minutes."]}}